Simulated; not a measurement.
{"formula": "NbHTeSe", "space_group": "R3m", "property": "refractive index and optical absorption", "method": {"name": "r²SCAN+rVV10 by independent particles, moved to HSE06's gap, without excitons, local fields, phonons or spin–orbit coupling", "program": "dft", "known_error": "In our tests on 54 crystals with direct gaps over 1.2 eV, it missed the refractive index measured below the gap by 3% on average, while Abbe numbers were about a quarter too high, and absorption near the edge was often only half the measured."}, "notes": ["Local fields would lower the index and the absorption most for light polarised perpendicular to its layers. In our tests on four layered semiconductors, that index less the one within the layers was 0.2 to 0.6 too high, so a large birefringence may be half the real one, and a small one many times too small or of the wrong sign. If p, d or f levels of Te form a band edge, spin–orbit coupling mixes them, which can brighten a weak or forbidden transition, though not one that parity forbids.", "The onsets share the error of HSE06's gap. In our tests on 150 semiconductors to which it gave 1 to 4 eV, HSE06 missed the measured gap by 0.3 eV on average, and was up to about 1 eV too narrow in ionic ones.", "Coordinates of k are in the reciprocal axes of the conventional cell.", "The remaining notes are on the crystal's structure and ground state.", "The gap in r²SCAN+rVV10 is typically 20 to 30% too narrow, by our tests.", "With spin–orbit coupling a gap in r²SCAN+rVV10 is usually too narrow, so it needn't be nearer the real one than the gap without."], "caution": "Some of these results are doubtful; see the notes after them.", "structure": {"cell": {"a": 3.508, "c": 21.078}, "sites": [["Nb", "3a", 0, 0, 0], ["H", "3a", 0, 0, 0.3375], ["Te", "3a", 0, 0, 0.7608], ["Se", "3a", 0, 0, 0.5858]], "relaxed_in": "r²SCAN+rVV10", "starting_structure": "a calculated one from the Alexandria database"}, "values": {"refractive_index_at_long_wavelengths": 3.47, "electronic_permittivity": 12.0, "refractive_index_at_589_nm": 4.15, "refractive_index_at_589_nm_by_polarisation": {"across c": 4.34, "along c": 3.74}, "birefringence_at_long_wavelengths": 0.364, "birefringence_at_589_nm": 0.592, "abbe_number": null, "onset_of_direct_absorption_at_1_per_μm_eV": 2.17, "onset_above_band_gap_eV": 0.53, "onset_of_direct_absorption_at_10_per_μm_eV": 2.56, "direct_absorption_at_589_nm_per_μm": 0, "efficiency_of_an_ideal_solar_cell_0.5_μm_thick_by_direct_absorption_percent": 13.4}, "ground_state": {"method": "r²SCAN+rVV10", "program": "dft", "energy_above_hull_meV_per_atom": 6, "magnetic_order": "none"}, "notes_on_the_results": {"notes": ["Every transition is moved up by 0.42 eV, which makes the least direct gap 2.16 eV, as in HSE06. The band gap in HSE06 is 1.63 eV, and without phonons nothing is absorbed between the two.", "The transition across r²SCAN+rVV10's least direct gap, at a point near k = (0.18, 0.18, 0), is weak: its Kane energy 2|p|²/m is 1.00 eV, as a mean over polarisations (0.93 across c and 1.1 along c). The first transition at that point whose mean Kane energy is 1 eV or more lies 0.69 eV higher.", "The polarisations' onsets lie close together: their spread, from where one reaches 1 per μm to where all do, is 0.01 eV.", "Up to 9 eV, the mean ε₂, smoothed by 0.1 eV, has peaks of 22 at 3.4 eV, 20 at 4.6 eV and 5.4 at 8.5 eV.", "The mean index rises by 0.6084 from 656 to 486 nm, for an Abbe number of 5.2, which doesn't count, since the crystal absorbs at or near those wavelengths.", "Sunlight (AM1.5G) offers 24.5 mA/cm² above the band gap of 1.63 eV, of which a film 500 nm thick on a mirror, with no reflection at its front, absorbs 11.1 by direct transitions. With only the radiative loss of a perfect absorber with that gap, a film's efficiency would be 13.4%. With so indirect a gap a real film also absorbs with a phonon's help, as silicon does, and could be far more efficient.", "Spin–orbit coupling, which is left out, narrows the least direct gap by 0.09 eV, and may move the onsets by as much. The absorption at 589 nm could then be much stronger."]}, "run_times": {"this_property": ["HSE06 single point with band energies (4 atoms, 256 k-points, bands at 4 k-points): 26 s on 16 vCPUs (Intel Xeon).", "r²SCAN+rVV10 single point with independent-particle optics (4 atoms, 256 k-points, 44 bands, k·p interpolation between the k-points): 28 s on 4 vCPUs (Intel Xeon).", "r²SCAN+rVV10 single point with independent-particle optics (4 atoms, 256 k-points, 1 k-point for the optics, 13 empty bands): 20 s on 4 vCPUs (Intel Xeon).", "Together these used 10 vCPU-minutes."]}}